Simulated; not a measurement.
{"material": "amorphous Hf₁O₁.₇₁N₀.₁₉ on Si", "family": "amorphous insulators on silicon, germanium and other cubic channels", "design": {"channel": "Si", "host": "Hf", "guest": null, "share": 0.5, "nitrogen": 0.1}, "what": "one periodic stack of amorphous Hf₁O₁.₇₁N₀.₁₉ and Si(001), with two interfaces", "formula": "Hf38N8O80Si88", "method": "A stack is periodic, with two abrupt interfaces on Si(001), and has no native oxide, interlayer, hydrogen or fixed charge. The insulator has just enough extra anions to take the electrons of the faces' cut bonds. The insulator was melted and quenched between the faces by the learned potential PET-MAD, with every mass set to 25 u, under restraints that keep the channel whole, its back bonds free of anions, the anions apart and the film unpolarised. Then r²SCAN relaxed it for up to about eight steps at one k-point, with the channel's inner planes held, and lined up the two sides by the potentials at their atoms. The insulator's edges are medians over 6 cells of the glass alone, which PET-MAD quenched and r²SCAN relaxed. They are from PBE0 with 1/ε∞ of exact exchange, in one snapshot of PET-MAD's zero-point and 300 K vibrations. The channel's edges are HSE06's at r²SCAN's lattice, with the valence edge raised as spin–orbit coupling raises r²SCAN's. The code is our DFT code, but for the channel's lattice and spin–orbit shift and the glass's ε∞, which are VASP's.", "check_against_measurements": {"summary": "This method failed its check, against internal photoemission from one group on 12 channels and photoemission from seven groups on silicon. Between channels, a change in the insulator's conduction edge over the channel's valence edge was 0.68 eV off (root mean square), where 0.5 was allowed and predicting no change gives 0.70. A change of insulator was 0.69 eV off for electrons, against 0.64, and 0.87 for holes, against 0.92. Without silica, both were about twice as far off as predicting no change. Against internal photoemission, the conduction edges of insulators other than silica lay 0.5 eV too low on silicon, on average, and 0.5 eV too high on germanium. Barriers for holes were 0.7 eV too high on average, and Al₂O₃'s and HfO₂'s on silicon 0.9 to 2.3 eV too high. Nine of the alloy channels weren't compared, SiGe among them. The channel's gap, which the barrier for electrons subtracts, is unchecked, as are the density, the permittivity and the bonds.", "properties": {}}, "caveats": ["The potential feels no long-range field, and it sets where the ions near the interface end up, and so the interface's dipole. Melting eight pairs again in r²SCAN moved their mean barriers by up to 0.7 eV, and the standard errors leave that out.", "A stack has a gap if r²SCAN gives it over 0.3 eV at its one k-point. The others are averaged in, and the mean is unsound if they are the majority.", "By our own rule, a cell is partly crystallised if its cations' strongest Bragg peak is over half a perfect crystal's. Glassy ones have 0.15 to 0.4 of it, and some lie between.", "The hybrid's gaps of these glasses can miss those of real films by about 2 eV either way. Silica's is 9.9 eV against a measured 8.9 (Afanas'ev and Stesmans, 2000)."], "against_photoemission": "This very pair wasn't compared. In the check's HfO₂ on Si, the insulator's conduction edge over the channel's valence edge is 0.65 eV below the median of 3 series of measurements (whose values span 0.1 eV), and the barrier for holes is 1.12 eV above the median of 6 series of measurements (whose values span 0.6 eV). Nitrogen moves the valence edge, and this design may miss by another amount.", "this_stack": {"electron_barrier_ev": 2.338, "hole_barrier_ev": 1.84, "r2scan_gap_at_one_k_point_ev": 0.443}, "mean_of_all_stacks": {"electron_barrier_ev": 1.387, "hole_barrier_ev": 2.792, "percent_with_a_gap": 100.0}, "partly_crystallised": false, "strongest_bragg_peak_of_the_cations": 0.35, "mean_atom_of_the_channel_faces": {"bonds_to_insulator_anions": 1.875, "bonds_to_insulator_cations": 0.0, "bonds_along_the_face": 0.125, "share_with_under_four_bonds": 0.062}, "largest_force_left_ev_angstrom": 0.159, "quench_ps": 13.8, "structure_from_learned_potential": {"lattice_angstrom": [[10.88, 0.0, 0.0], [0.0, 10.88, 0.0], [0.0, 0.0, 30.323]], "sites_fractional": [["Si", 0.0184, 0.9915, 0.4484], ["Si", 0.2043, 0.2152, 0.4494], ["Si", 0.9686, 0.4855, 0.4497], ["Si", 0.2812, 0.7815, 0.4513], ["Si", 0.4446, 0.9483, 0.4503], ["Si", 0.7755, 0.2727, 0.4493], ["Si", 0.5163, 0.5124, 0.4471], ["Si", 0.7181, 0.7233, 0.4559], ["Si", 0.1127, 0.3726, 0.4052], ["Si", 0.3648, 0.1166, 0.4073], ["Si", 0.1331, 0.8665, 0.4014], ["Si", 0.3712, 0.6246, 0.4055], ["Si", 0.6263, 0.37, 0.403], ["Si", 0.8733, 0.115, 0.4066], ["Si", 0.614, 0.869, 0.4083], ["Si", 0.8642, 0.6268, 0.4046], ["Si", 0.9943, 0.2439, 0.3595], ["Si", 0.2491, 0.9987, 0.3577], ["Si", 0.9965, 0.7465, 0.3597], ["Si", 0.2458, 0.4963, 0.3609], ["Si", 0.4948, 0.2442, 0.3612], ["Si", 0.7436, 0.9949, 0.3618], ["Si", 0.4973, 0.7466, 0.3595], ["Si", 0.7465, 0.4992, 0.3584], ["Si", 0.125, 0.125, 0.3139], ["Si", 0.375, 0.375, 0.3139], ["Si", 0.125, 0.625, 0.3139], ["Si", 0.375, 0.875, 0.3139], ["Si", 0.625, 0.125, 0.3139], ["Si", 0.875, 0.375, 0.3139], ["Si", 0.625, 0.625, 0.3139], ["Si", 0.875, 0.875, 0.3139], ["Si", 0.0, 0.0, 0.2691], ["Si", 0.25, 0.25, 0.2691], ["Si", 0.0, 0.5, 0.2691], ["Si", 0.25, 0.75, 0.2691], ["Si", 0.5, 0.0, 0.2691], ["Si", 0.75, 0.25, 0.2691], ["Si", 0.5, 0.5, 0.2691], ["Si", 0.75, 0.75, 0.2691], ["Si", 0.125, 0.375, 0.2242], ["Si", 0.375, 0.125, 0.2242], ["Si", 0.125, 0.875, 0.2242], ["Si", 0.375, 0.625, 0.2242], ["Si", 0.625, 0.375, 0.2242], ["Si", 0.875, 0.125, 0.2242], ["Si", 0.625, 0.875, 0.2242], ["Si", 0.875, 0.625, 0.2242], ["Si", 0.0, 0.25, 0.1794], ["Si", 0.25, 0.0, 0.1794], ["Si", 0.0, 0.75, 0.1794], ["Si", 0.25, 0.5, 0.1794], ["Si", 0.5, 0.25, 0.1794], ["Si", 0.75, 0.0, 0.1794], ["Si", 0.5, 0.75, 0.1794], ["Si", 0.75, 0.5, 0.1794], ["Si", 0.125, 0.125, 0.1345], ["Si", 0.375, 0.375, 0.1345], ["Si", 0.125, 0.625, 0.1345], ["Si", 0.375, 0.875, 0.1345], ["Si", 0.625, 0.125, 0.1345], ["Si", 0.875, 0.375, 0.1345], ["Si", 0.625, 0.625, 0.1345], ["Si", 0.875, 0.875, 0.1345], ["Si", 0.008, 0.995, 0.089], ["Si", 0.2562, 0.2424, 0.0896], ["Si", 0.0074, 0.4964, 0.0883], ["Si", 0.2495, 0.7506, 0.0877], ["Si", 0.5062, 0.9962, 0.0902], ["Si", 0.7494, 0.2483, 0.0896], ["Si", 0.5088, 0.498, 0.0884], ["Si", 0.7578, 0.739, 0.0886], ["Si", 0.1354, 0.3677, 0.044], ["Si", 0.3827, 0.1161, 0.045], ["Si", 0.1376, 0.8815, 0.0395], ["Si", 0.3789, 0.6196, 0.0441], ["Si", 0.6403, 0.3797, 0.0413], ["Si", 0.8751, 0.1187, 0.0475], ["Si", 0.6404, 0.8741, 0.0455], ["Si", 0.8877, 0.6199, 0.0409], ["Si", 0.9925, 0.2479, 0.0039], ["Si", 0.288, 0.983, 0.9873], ["Si", 0.9915, 0.7692, 0.9965], ["Si", 0.2774, 0.4752, 0.9978], ["Si", 0.4941, 0.2636, 0.0037], ["Si", 0.7825, 0.9764, 0.9982], ["Si", 0.4836, 0.7783, 0.0093], ["Si", 0.7987, 0.4674, 0.993], ["O", 0.6781, 0.2417, 0.8104], ["Hf", 0.2863, 0.6937, 0.5762], ["O", 0.7807, 0.2439, 0.901], ["N", 0.3057, 0.703, 0.8813], ["O", 0.9456, 0.4093, 0.7429], ["Hf", 0.2851, 0.6774, 0.6886], ["O", 0.8696, 0.932, 0.7855], ["Hf", 0.6587, 0.1145, 0.9015], ["N", 0.6714, 0.0328, 0.5725], ["O", 0.9956, 0.0381, 0.8776], ["Hf", 0.833, 0.526, 0.7077], ["O", 0.536, 0.9294, 0.8975], ["O", 0.0817, 0.7654, 0.8557], ["N", 0.4685, 0.6819, 0.7159], ["Hf", 0.0121, 0.7547, 0.6379], ["Hf", 0.9396, 0.2188, 0.6973], ["Hf", 0.4696, 0.0803, 0.7143], ["N", 0.408, 0.2319, 0.679], ["O", 0.1785, 0.8287, 0.6699], ["Hf", 0.0985, 0.531, 0.7587], ["O", 0.209, 0.9205, 0.9426], ["N", 0.9448, 0.8416, 0.6977], ["O", 0.4217, 0.3661, 0.7548], ["Hf", 0.374, 0.2633, 0.9175], ["O", 0.796, 0.4691, 0.8441], ["O", 0.2955, 0.3103, 0.5985], ["Hf", 0.8683, 0.4032, 0.8965], ["O", 0.4518, 0.4569, 0.4905], ["Hf", 0.5727, 0.6564, 0.6559], ["O", 0.0475, 0.4667, 0.8953], ["Hf", 0.3493, 0.3691, 0.5338], ["O", 0.5731, 0.6719, 0.8874], ["O", 0.1726, 0.6173, 0.6343], ["O", 0.1121, 0.1024, 0.464], ["Hf", 0.7181, 0.9875, 0.6339], ["O", 0.6469, 0.9266, 0.7404], ["O", 0.8567, 0.184, 0.7566], ["O", 0.6981, 0.2013, 0.4871], ["O", 0.045, 0.1583, 0.9663], ["O", 0.6163, 0.6151, 0.4636], ["O", 0.2434, 0.2766, 0.4957], ["O", 0.4836, 0.2502, 0.5492], ["O", 0.6183, 0.8133, 0.6148], ["O", 0.6045, 0.2505, 0.6191], ["O", 0.9182, 0.6491, 0.5687], ["O", 0.5604, 0.4785, 0.6816], ["Hf", 0.4869, 0.2773, 0.8148], ["Hf", 0.3605, 0.8796, 0.8966], ["Hf", 0.522, 0.5166, 0.7534], ["O", 0.3889, 0.8683, 0.8212], ["O", 0.3778, 0.9232, 0.7367], ["O", 0.4859, 0.9849, 0.4998], ["Hf", 0.265, 0.2971, 0.7199], ["O", 0.8333, 0.8049, 0.877], ["Hf", 0.7565, 0.7398, 0.5733], ["O", 0.5005, 0.1959, 0.8758], ["O", 0.2363, 0.5022, 0.7068], ["O", 0.9865, 0.8937, 0.4881], ["O", 0.2645, 0.0159, 0.8677], ["O", 0.1929, 0.2528, 0.898], ["O", 0.434, 0.7672, 0.5506], ["O", 0.7192, 0.6817, 0.7008], ["Hf", 0.6666, 0.2136, 0.5509], ["Hf", 0.1346, 0.6252, 0.905], ["O", 0.2789, 0.1265, 0.7423], ["O", 0.024, 0.5833, 0.4856], ["Hf", 0.7144, 0.0749, 0.7793], ["O", 0.7236, 0.0251, 0.9536], ["O", 0.2681, 0.5199, 0.5613], ["O", 0.056, 0.0828, 0.7053], ["O", 0.4146, 0.6457, 0.7969], ["Hf", 0.9563, 0.8949, 0.8439], ["O", 0.9221, 0.6403, 0.7555], ["Hf", 0.4444, 0.5768, 0.8599], ["O", 0.381, 0.3638, 0.9815], ["Hf", 0.4996, 0.8099, 0.7653], ["O", 0.2177, 0.7447, 0.4998], ["N", 0.8155, 0.3741, 0.6649], ["O", 0.9771, 0.3115, 0.8352], ["O", 0.0366, 0.7097, 0.9507], ["N", 0.1662, 0.5506, 0.8209], ["O", 0.0271, 0.4072, 0.5925], ["Hf", 0.6609, 0.8177, 0.8633], ["O", 0.2314, 0.5415, 0.9542], ["O", 0.8852, 0.8725, 0.9864], ["O", 0.1824, 0.7072, 0.7475], ["O", 0.1185, 0.784, 0.5769], ["O", 0.7808, 0.3461, 0.5651], ["O", 0.7572, 0.7609, 0.5066], ["Hf", 0.1541, 0.3604, 0.8405], ["O", 0.398, 0.6731, 0.6319], ["Hf", 0.1334, 0.0843, 0.9151], ["Hf", 0.429, 0.1834, 0.6152], ["O", 0.9018, 0.356, 0.983], ["O", 0.6294, 0.179, 0.7251], ["O", 0.9371, 0.5941, 0.6567], ["O", 0.3069, 0.1109, 0.9552], ["O", 0.5461, 0.0237, 0.6574], ["O", 0.5408, 0.4574, 0.8188], ["O", 0.7729, 0.5043, 0.9426], ["O", 0.1512, 0.9208, 0.7898], ["Hf", 0.3083, 0.0398, 0.801], ["O", 0.7011, 0.4488, 0.7502], ["O", 0.3049, 0.2264, 0.8224], ["O", 0.1573, 0.3534, 0.7718], ["O", 0.7054, 0.0137, 0.8452], ["N", 0.8731, 0.3782, 0.4659], ["O", 0.3752, 0.0241, 0.59], ["Hf", 0.2295, 0.7384, 0.8144], ["O", 0.4029, 0.8749, 0.9782], ["O", 0.5382, 0.2146, 0.9554], ["O", 0.6557, 0.7597, 0.8004], ["O", 0.8228, 0.1163, 0.6619], ["O", 0.1152, 0.3101, 0.6753], ["O", 0.7006, 0.5887, 0.6069], ["Hf", 0.5035, 0.9319, 0.5618], ["Hf", 0.8571, 0.4635, 0.604], ["Hf", 0.033, 0.738, 0.5192], ["O", 0.8592, 0.8524, 0.6112], ["Hf", 0.8264, 0.3506, 0.7958], ["O", 0.4937, 0.0951, 0.7869], ["Hf", 0.1006, 0.9182, 0.7218], ["Hf", 0.6388, 0.3097, 0.6783], ["O", 0.3688, 0.4176, 0.8818], ["Hf", 0.8178, 0.7961, 0.7428], ["Hf", 0.1701, 0.4278, 0.6261]]}, "structure_after_r2scan": {"lattice_angstrom": [[10.88, 0.0, 0.0], [0.0, 10.88, 0.0], [0.0, 0.0, 30.323]], "sites_fractional": [["Si", 0.0182, 0.9991, 0.4479], ["Si", 0.2044, 0.222, 0.4487], ["Si", 0.9704, 0.4919, 0.45], ["Si", 0.2794, 0.7877, 0.4517], ["Si", 0.4431, 0.9526, 0.4502], ["Si", 0.7722, 0.2743, 0.4495], ["Si", 0.5153, 0.519, 0.4484], ["Si", 0.718, 0.7297, 0.4553], ["Si", 0.1141, 0.3767, 0.4043], ["Si", 0.3656, 0.1209, 0.4074], ["Si", 0.1327, 0.8708, 0.4012], ["Si", 0.3691, 0.6293, 0.4062], ["Si", 0.6225, 0.3752, 0.4033], ["Si", 0.872, 0.1179, 0.4058], ["Si", 0.6127, 0.8735, 0.4081], ["Si", 0.8633, 0.6329, 0.404], ["Si", 0.9948, 0.2464, 0.3599], ["Si", 0.2505, 0.0015, 0.3579], ["Si", 0.9983, 0.7487, 0.3596], ["Si", 0.2477, 0.499, 0.3608], ["Si", 0.4958, 0.2457, 0.3611], ["Si", 0.7437, 0.996, 0.3614], ["Si", 0.498, 0.7476, 0.3598], ["Si", 0.7476, 0.5, 0.3592], ["Si", 0.125, 0.125, 0.3139], ["Si", 0.375, 0.375, 0.3139], ["Si", 0.125, 0.625, 0.3139], ["Si", 0.375, 0.875, 0.3139], ["Si", 0.625, 0.125, 0.3139], ["Si", 0.875, 0.375, 0.3139], ["Si", 0.625, 0.625, 0.3139], ["Si", 0.875, 0.875, 0.3139], ["Si", 0.0, 0.0, 0.2691], ["Si", 0.25, 0.25, 0.2691], ["Si", 0.0, 0.5, 0.2691], ["Si", 0.25, 0.75, 0.2691], ["Si", 0.5, 0.0, 0.2691], ["Si", 0.75, 0.25, 0.2691], ["Si", 0.5, 0.5, 0.2691], ["Si", 0.75, 0.75, 0.2691], ["Si", 0.125, 0.375, 0.2242], ["Si", 0.375, 0.125, 0.2242], ["Si", 0.125, 0.875, 0.2242], ["Si", 0.375, 0.625, 0.2242], ["Si", 0.625, 0.375, 0.2242], ["Si", 0.875, 0.125, 0.2242], ["Si", 0.625, 0.875, 0.2242], ["Si", 0.875, 0.625, 0.2242], ["Si", 0.0, 0.25, 0.1794], ["Si", 0.25, 0.0, 0.1794], ["Si", 0.0, 0.75, 0.1794], ["Si", 0.25, 0.5, 0.1794], ["Si", 0.5, 0.25, 0.1794], ["Si", 0.75, 0.0, 0.1794], ["Si", 0.5, 0.75, 0.1794], ["Si", 0.75, 0.5, 0.1794], ["Si", 0.125, 0.125, 0.1345], ["Si", 0.375, 0.375, 0.1345], ["Si", 0.125, 0.625, 0.1345], ["Si", 0.375, 0.875, 0.1345], ["Si", 0.625, 0.125, 0.1345], ["Si", 0.875, 0.375, 0.1345], ["Si", 0.625, 0.625, 0.1345], ["Si", 0.875, 0.875, 0.1345], ["Si", 0.0055, 0.9972, 0.0892], ["Si", 0.2533, 0.2461, 0.0896], ["Si", 0.0052, 0.4992, 0.0884], ["Si", 0.246, 0.7551, 0.0877], ["Si", 0.5022, 0.9997, 0.0898], ["Si", 0.7467, 0.2509, 0.0898], ["Si", 0.506, 0.5012, 0.0886], ["Si", 0.7554, 0.742, 0.089], ["Si", 0.1332, 0.3726, 0.0437], ["Si", 0.3796, 0.1222, 0.0446], ["Si", 0.1342, 0.8866, 0.039], ["Si", 0.3745, 0.623, 0.0442], ["Si", 0.637, 0.3837, 0.0416], ["Si", 0.8735, 0.123, 0.0481], ["Si", 0.6418, 0.8806, 0.0456], ["Si", 0.8854, 0.6249, 0.0414], ["Si", 0.9877, 0.2548, 0.0047], ["Si", 0.2813, 0.9953, 0.9883], ["Si", 0.9877, 0.7747, 0.9975], ["Si", 0.2727, 0.4814, 0.9969], ["Si", 0.4902, 0.27, 0.0039], ["Si", 0.782, 0.9848, 0.9978], ["Si", 0.4741, 0.7929, 0.0138], ["Si", 0.7941, 0.4744, 0.9949], ["O", 0.6625, 0.2629, 0.8104], ["Hf", 0.2793, 0.7085, 0.5763], ["O", 0.7679, 0.2601, 0.9007], ["N", 0.303, 0.7138, 0.8814], ["O", 0.9313, 0.4313, 0.7434], ["Hf", 0.2722, 0.6948, 0.6892], ["O", 0.8596, 0.9549, 0.7843], ["Hf", 0.6479, 0.1282, 0.9028], ["N", 0.6619, 0.0511, 0.5736], ["O", 0.9952, 0.0562, 0.8754], ["Hf", 0.8209, 0.5477, 0.7075], ["O", 0.5311, 0.9431, 0.8994], ["O", 0.08, 0.7826, 0.8578], ["N", 0.456, 0.7025, 0.7156], ["Hf", 0.0024, 0.7724, 0.6378], ["Hf", 0.9267, 0.2408, 0.6975], ["Hf", 0.457, 0.0996, 0.7149], ["N", 0.394, 0.2481, 0.6786], ["O", 0.1658, 0.847, 0.6704], ["Hf", 0.0868, 0.5478, 0.7592], ["O", 0.2075, 0.9321, 0.9428], ["N", 0.9342, 0.8611, 0.6975], ["O", 0.4079, 0.3804, 0.7555], ["Hf", 0.3664, 0.2747, 0.9175], ["O", 0.7839, 0.4887, 0.8448], ["O", 0.2839, 0.3195, 0.5973], ["Hf", 0.8569, 0.4183, 0.8962], ["O", 0.4513, 0.4673, 0.4922], ["Hf", 0.5606, 0.676, 0.6557], ["O", 0.0374, 0.4792, 0.8952], ["Hf", 0.3422, 0.3803, 0.5342], ["O", 0.5734, 0.6908, 0.8868], ["O", 0.1628, 0.632, 0.6348], ["O", 0.1105, 0.1107, 0.463], ["Hf", 0.7085, 0.0048, 0.6347], ["O", 0.6319, 0.9487, 0.7406], ["O", 0.8421, 0.207, 0.7564], ["O", 0.6953, 0.2098, 0.4883], ["O", 0.0375, 0.1655, 0.9665], ["O", 0.6203, 0.6181, 0.4632], ["O", 0.2403, 0.2888, 0.4943], ["O", 0.474, 0.2602, 0.5485], ["O", 0.6078, 0.8318, 0.6139], ["O", 0.5918, 0.2714, 0.619], ["O", 0.9088, 0.666, 0.5691], ["O", 0.5446, 0.4983, 0.6801], ["Hf", 0.4719, 0.3005, 0.8176], ["Hf", 0.3564, 0.8931, 0.8961], ["Hf", 0.5054, 0.5329, 0.752], ["O", 0.3789, 0.8852, 0.822], ["O", 0.3642, 0.9423, 0.7388], ["O", 0.4854, 0.9927, 0.4991], ["Hf", 0.2512, 0.3135, 0.7199], ["O", 0.834, 0.8292, 0.8727], ["Hf", 0.7478, 0.7567, 0.5731], ["O", 0.4894, 0.2031, 0.8757], ["O", 0.2291, 0.5198, 0.709], ["O", 0.9831, 0.9044, 0.4877], ["O", 0.2609, 0.0332, 0.8686], ["O", 0.1852, 0.2691, 0.8987], ["O", 0.4275, 0.779, 0.55], ["O", 0.7063, 0.7033, 0.7006], ["Hf", 0.6571, 0.2307, 0.5517], ["Hf", 0.1299, 0.6362, 0.9044], ["O", 0.2634, 0.1434, 0.7427], ["O", 0.0193, 0.5875, 0.4873], ["Hf", 0.7001, 0.0967, 0.7794], ["O", 0.7236, 0.0366, 0.9534], ["O", 0.2657, 0.5335, 0.5626], ["O", 0.0422, 0.1035, 0.7048], ["O", 0.4051, 0.6626, 0.7972], ["Hf", 0.9621, 0.9159, 0.8398], ["O", 0.9084, 0.6616, 0.7561], ["Hf", 0.4462, 0.594, 0.8601], ["O", 0.3782, 0.3709, 0.9823], ["Hf", 0.4885, 0.8283, 0.7655], ["O", 0.2112, 0.7523, 0.4994], ["N", 0.8036, 0.3944, 0.6647], ["O", 0.9592, 0.3271, 0.8349], ["O", 0.0347, 0.7154, 0.9518], ["N", 0.1529, 0.5653, 0.8218], ["O", 0.0178, 0.4277, 0.5916], ["Hf", 0.6602, 0.8387, 0.8624], ["O", 0.2304, 0.5425, 0.9518], ["O", 0.882, 0.8782, 0.9861], ["O", 0.1702, 0.724, 0.7484], ["O", 0.1102, 0.7972, 0.5759], ["O", 0.7707, 0.3658, 0.5644], ["O", 0.7571, 0.7719, 0.5054], ["Hf", 0.1358, 0.3729, 0.8403], ["O", 0.3866, 0.6948, 0.6325], ["Hf", 0.1296, 0.0975, 0.9153], ["Hf", 0.4197, 0.1941, 0.6153], ["O", 0.8961, 0.3627, 0.9847], ["O", 0.6152, 0.1991, 0.7249], ["O", 0.9257, 0.6137, 0.6569], ["O", 0.3003, 0.1236, 0.9557], ["O", 0.5341, 0.0439, 0.6576], ["O", 0.536, 0.4783, 0.8161], ["O", 0.7662, 0.5146, 0.9448], ["O", 0.1347, 0.938, 0.7912], ["Hf", 0.298, 0.0584, 0.8013], ["O", 0.6863, 0.4659, 0.7477], ["O", 0.2895, 0.2441, 0.8228], ["O", 0.1406, 0.3688, 0.7719], ["O", 0.6896, 0.0331, 0.8445], ["N", 0.8737, 0.3811, 0.4616], ["O", 0.3668, 0.0341, 0.5892], ["Hf", 0.2217, 0.7506, 0.815], ["O", 0.3994, 0.8859, 0.9814], ["O", 0.5328, 0.2219, 0.9553], ["O", 0.6465, 0.7807, 0.8], ["O", 0.81, 0.1363, 0.6623], ["O", 0.1029, 0.3321, 0.675], ["O", 0.6914, 0.6078, 0.6069], ["Hf", 0.4969, 0.944, 0.5619], ["Hf", 0.847, 0.482, 0.6037], ["Hf", 0.0256, 0.7479, 0.519], ["O", 0.8484, 0.8692, 0.6113], ["Hf", 0.8081, 0.3726, 0.7952], ["O", 0.479, 0.1179, 0.7873], ["Hf", 0.0883, 0.9396, 0.7218], ["Hf", 0.626, 0.3299, 0.6783], ["O", 0.3819, 0.4252, 0.8792], ["Hf", 0.806, 0.8168, 0.7428], ["Hf", 0.1617, 0.4427, 0.6244]]}, "definitions": "The barrier for holes is the channel's valence edge less the insulator's, and that for electrons is the insulator's conduction edge less the channel's. By our own rule, the glass's valence edge passes over one filled level for every 20 anions, which in oxides usually puts it 0.2 to 0.7 eV under the highest, and with nitrogen can put it further. Its conduction edge passes over up to as many empty levels that are spread over fewer than ten atoms.", "run_times": ["r²SCAN and HSE06 on the channel's crystal in our DFT code (8 atoms): 26 s on 16 vCPUs (Intel Xeon).", "melt, quench and vibrations of the glass with PET-MAD, 6 runs (99 atoms): 1,754 to 2,446 s each on 4 vCPUs (AMD EPYC).", "r²SCAN relaxation of the glass in our DFT code, 6 runs (99 atoms): 129 to 827 s each on 16 vCPUs (AMD EPYC, Intel Xeon).", "levels of the glass in our DFT code, once with HSE06 and twice with dielectric-dependent PBE0, 6 runs (99 atoms): 423 to 873 s each on 16 vCPUs (AMD EPYC, Intel Xeon).", "melt and quench of the insulator on the channel with PET-MAD, 10 runs (214 atoms): 579 to 1,509 s each on 16 vCPUs (AMD EPYC, Intel Xeon).", "r²SCAN relaxation of the stack in our DFT code, 10 runs (214 atoms): 140 to 484 s each on 16 vCPUs (AMD EPYC, Intel Xeon)."]}